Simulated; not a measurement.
{"formula": "CrPd8Au2", "space_group": "C2/m", "property": "electric field gradients and quadrupole couplings", "method": {"name": "r²SCAN", "program": "our DFT code", "known_error": "These runs use our DFT code's usual PAW data, as the ground state did."}, "notes": ["The gradients are for atoms at rest. Vzz is the tensor's principal value of largest size. A coupling is the size of eQVzz/h, for the isotope's tabulated quadrupole moment Q (Stone, IAEA, INDC(NDS)-0833, 2021). A site's number counts its element's sites in the structure's order.", "Spin–orbit coupling is left out, which can move the gradients at and beside Au. In our tests it moved some heavy elements' by next to nothing, and Bi's in Bi₂Se₃ by over half.", "The gradients are those of the magnetic state, whose order, uneven filling of the orbitals or slight distortion can give a site a gradient or an asymmetry that the structure's symmetry forbids. Where it makes a site's atoms differ, the largest is given. An NQR line leaves out the hyperfine field of that order, which would split it.", "The remaining notes are on the crystal's structure and ground state.", "r²SCAN puts the magnetic metals Cr, Fe and Co too low in energy beside many of their compounds, so one that has been made can seem unstable, most of all where that element is among its competing phases.", "r²SCAN can give a metal moments that are too large, or that the real one lacks, and can choose the wrong order."], "caution": "Some of these results are doubtful; see the notes after them.", "structure": {"cell": {"a": 14.181, "b": 3.947, "c": 6.248, "beta": 105.7}, "sites": [["Cr", "2a", 0, 0, 0], ["Pd", "4i", 0.0874, 0, 0.4444], ["Pd", "4i", 0.1785, 0, 0.9087], ["Pd", "4i", 0.3683, 0, 0.8272], ["Pd", "4i", 0.4555, 0, 0.2719], ["Au", "4i", 0.2737, 0, 0.3609]], "relaxed_in": "r²SCAN", "starting_structure": "a calculated one from the Alexandria database"}, "values": {"sites": {"Cr": {"Vzz_1e21_V_per_m2": 1.59, "asymmetry": 0.28, "isotope": "53Cr", "quadrupole_coupling_size_MHz": 5.77, "highest_NQR_line_MHz": 2.92}, "Pd1": {"Vzz_1e21_V_per_m2": 2.74, "asymmetry": 0.36, "isotope": "105Pd", "quadrupole_coupling_size_MHz": 43.7, "highest_NQR_line_MHz": 12.8}, "Pd2": {"Vzz_1e21_V_per_m2": 2.69, "asymmetry": 0.14, "isotope": "105Pd", "quadrupole_coupling_size_MHz": 43.0, "highest_NQR_line_MHz": 12.8}, "Pd3": {"Vzz_1e21_V_per_m2": -2.96, "asymmetry": 0.35, "isotope": "105Pd", "quadrupole_coupling_size_MHz": 47.3, "highest_NQR_line_MHz": 13.9}, "Pd4": {"Vzz_1e21_V_per_m2": -2.33, "asymmetry": 0.7, "isotope": "105Pd", "quadrupole_coupling_size_MHz": 37.2, "highest_NQR_line_MHz": 10.4}, "Au": {"Vzz_1e21_V_per_m2": -1.01, "asymmetry": 0.59, "Vzz_axis": "at 31° to its shortest bond (to Pd)", "isotope": "197Au", "quadrupole_coupling_size_MHz": 13.4, "highest_NQR_line_MHz": 7.06}}}, "ground_state": {"method": "r²SCAN", "program": "our DFT code", "energy_above_hull_meV_per_atom": 9, "magnetic_order": "ferromagnetic", "kind_of_order_is_decided_in_this_method": false}, "notes_on_the_results": {"notes": ["At Au, a coarser mesh of k-points changes the gradient by 14%.", "By Löwdin's projections in our DFT code, Au's d orbitals hold 9.72 electrons, and dxy + dx²−y² − (dxz + dyz)/2 − dz² is +0.01, with z along the axis of Vzz. These counts move charge from anions to cations, so they compare only between sites with like neighbours, and to about 0.03 electron. A positive imbalance makes Vzz more positive, but uneven p orbitals, which aren't counted, often outweigh it.", "The gradient at Pd1, Pd2, Pd3 and Pd4 is what is left of large parts that cancel. In our repeats of gradients over 0.3 × 10²¹ V/m² that passed our other checks, our DFT code's and VASP's sizes differed by over a quarter at 3 of 36 sites of Pd.", "The gradient at Au is less sure than the known error says. Those of linear gold(I) were 11 to 38% too small, and those of square-planar gold(III) up to 1.9 mm/s off, most of all where the measured one is near zero.", "At Cr, Pd1, Pd2, Pd3 and Pd4, a coarser mesh of k-points may change the gradient by up to a quarter, or by 0.04 × 10²¹ V/m² where it is small.", "The remaining notes are on the crystal's structure and ground state.", "The magnetic order is undecided, since the lowest states are too close to rank with confidence."]}, "run_times": {"this_property": ["Our DFT code, r²SCAN single point with electric field gradients (11 atoms, 1,250 k-points, spin-polarised): 3.4 min on 16 vCPUs (Intel Xeon).", "Our DFT code, r²SCAN single point with electric field gradients on a coarser k-mesh as a check (11 atoms, 600 k-points, spin-polarised): 2.5 min on 16 vCPUs (Intel Xeon).", "Our DFT code, r²SCAN single point (11 atoms, 640 k-points, spin-polarised): 94 s on 16 vCPUs (AMD EPYC).", "Together these used 2.0 vCPU-hours."]}}